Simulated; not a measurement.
{"formula": "Na5Co2O5", "space_group": "C2/c", "property": "electric field gradients and quadrupole couplings", "method": {"name": "r²SCAN+U (U = 2.3 eV on Co)", "program": "dft", "known_error": "In our tests on 74 crystals, none a known magnet or with a U, 83 quadrupole couplings lay typically 10% from the measured ones, but small ones can be far off, and in four salts with nearly degenerate d orbitals Fe's Mössbauer splittings were mostly 1.6 to 3 times too large."}, "notes": ["The gradients are for atoms at rest. Vzz is the tensor's principal value of largest size. A coupling is the size of eQVzz/h, for the isotope's tabulated quadrupole moment Q (Stone, IAEA, INDC(NDS)-0833, 2021). A site's number counts its element's sites in the structure's order.", "The gradients are those of the magnetic state, whose order, uneven filling of the orbitals or slight distortion can give a site a gradient or an asymmetry that the structure's symmetry forbids. Where it makes a site's atoms differ, the largest is given. An NQR line leaves out the hyperfine field of that order, which would split it.", "The remaining notes are on the crystal's structure and ground state.", "In our tests on oxides, the gap in r²SCAN with a U missed measured ones by 0.5 eV on average, and was about as often too wide as too narrow.", "r²SCAN+U can choose the wrong magnetic order, or give one to a crystal that really has none."], "caution": "Some of these results are doubtful; see the notes after them.", "structure": {"cell": {"a": 14.818, "b": 8.037, "c": 11.397, "beta": 105.24}, "sites": [["Na", "8f", 0.0125, 0.1104, 0.1243], ["Na", "8f", 0.1054, 0.1695, 0.789], ["Na", "8f", 0.106, 0.4049, 0.3111], ["Na", "8f", 0.162, 0.3322, 0.0374], ["Na", "8f", 0.1983, 0.0927, 0.5162], ["Co", "8f", 0.0509, 0.3637, 0.5567], ["Co", "8f", 0.2362, 0.1215, 0.269], ["O", "8f", 0.0046, 0.179, 0.9103], ["O", "8f", 0.0217, 0.4181, 0.108], ["O", "8f", 0.1255, 0.1122, 0.3093], ["O", "8f", 0.176, 0.3693, 0.5691], ["O", "8f", 0.2225, 0.37, 0.8666]], "relaxed_in": "r²SCAN+U (U = 2.3 eV on Co)", "starting_structure": "a calculated one from the Materials Project"}, "values": {"sites": {"Na1": {"Vzz_1e21_V_per_m2": 0.75, "asymmetry": 0.38, "Vzz_axis": "at 70° to its shortest bond (to O)", "isotope": "23Na", "quadrupole_coupling_size_MHz": 1.89, "highest_NQR_line_MHz": 0.966}, "Na2": {"Vzz_1e21_V_per_m2": -0.83, "asymmetry": 0.52, "Vzz_axis": "at 35° to its shortest bond (to O)", "isotope": "23Na", "quadrupole_coupling_size_MHz": 2.08, "highest_NQR_line_MHz": 1.08}, "Na3": {"Vzz_1e21_V_per_m2": -0.44, "asymmetry": 0.81, "Vzz_axis": "towards a neighbouring O", "isotope": "23Na", "quadrupole_coupling_size_MHz": 1.1, "highest_NQR_line_MHz": 0.609}, "Na4": {"Vzz_1e21_V_per_m2": 0.97, "asymmetry": 0.79, "Vzz_axis": "at 79° to its shortest bond (to O)", "isotope": "23Na", "quadrupole_coupling_size_MHz": 2.44, "highest_NQR_line_MHz": 1.34}, "Na5": {"Vzz_1e21_V_per_m2": 1.48, "asymmetry": 0.93, "Vzz_axis": "at 77° to its shortest bond (to O)", "isotope": "23Na", "quadrupole_coupling_size_MHz": 3.73, "highest_NQR_line_MHz": 2.12}, "Co1": {"Vzz_1e21_V_per_m2": 10.0, "asymmetry": 0.74, "isotope": "59Co", "quadrupole_coupling_size_MHz": 102, "highest_NQR_line_MHz": 20.5}, "Co2": {"Vzz_1e21_V_per_m2": -3.35, "asymmetry": 0.77, "isotope": "59Co", "quadrupole_coupling_size_MHz": 34.0, "highest_NQR_line_MHz": 6.82}, "O1": {"Vzz_1e21_V_per_m2": 1.95, "asymmetry": 0.18, "isotope": "17O", "quadrupole_coupling_size_MHz": 1.21, "highest_NQR_line_MHz": 0.36}, "O2": {"Vzz_1e21_V_per_m2": 2.73, "asymmetry": 0.89, "isotope": "17O", "quadrupole_coupling_size_MHz": 1.69, "highest_NQR_line_MHz": 0.455}, "O3": {"Vzz_1e21_V_per_m2": 3.73, "asymmetry": 0.24, "isotope": "17O", "quadrupole_coupling_size_MHz": 2.31, "highest_NQR_line_MHz": 0.685}, "O4": {"Vzz_1e21_V_per_m2": 4.17, "asymmetry": 0.74, "isotope": "17O", "quadrupole_coupling_size_MHz": 2.58, "highest_NQR_line_MHz": 0.713}, "O5": {"Vzz_1e21_V_per_m2": 2.04, "asymmetry": 0.2, "isotope": "17O", "quadrupole_coupling_size_MHz": 1.26, "highest_NQR_line_MHz": 0.375}}}, "ground_state": {"method": "r²SCAN+U", "program": "dft", "energy_above_hull_meV_per_atom": 4, "magnetic_order": "antiferromagnetic"}, "notes_on_the_results": {"notes": ["Where the asymmetry is near 1, Vzz's sign and axis say little.", "The remaining notes are on the crystal's structure and ground state.", "The electrons with a U may settle in several states, and this is the lowest that a search found in this cell."]}, "run_times": {"this_property": ["r²SCAN+U single point with electric field gradients (48 atoms, 72 k-points, spin-polarised): 3.0 min on 16 vCPUs (AMD EPYC)."]}}